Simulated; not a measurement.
{"formula": "La4AuIn3", "space_group": "P4/mmm", "property": "orbital make-up of the electronic states", "method": {"name": "r²SCAN, with Löwdin's projections of the states", "program": "our DFT code", "known_error": "In our tests on 61 crystals, our DFT code and VASP agreed within 0.05 eV on a centre and 1 point on a share nine times in ten, but another choice of orbitals often changes a share by 10 to 60% of itself, and typically moves a centre by 0.1 eV, or by 0.3 for an early metal's d and 0.7 for a metal's p."}, "notes": ["Our DFT code projects the states on free atoms' orbitals, made orthogonal by Löwdin's method, and our own script averages over energy, so counts and shares are approximate.", "A shell's centre is the mean energy of the middle 80% of its filled states, over all its element's atoms, and its marks are the means around their 10% and 90% points. Its count includes its share of the bonds, so a formally empty shell has one too.", "Energies are from the Fermi level, and states are counted down to −12 eV, or −17 for La 5d, In 5s and In 5p. A shell may have gaps between its marks, so its centre is a mean and needn't be a level. Weight in a distant band can pull a mark far out, and the centre too.", "Densities of states are of both spins, and are converged to about 5%, except beside narrow peaks and in dips. Those at the Fermi level are averaged over about 0.1 eV, so beside a steep edge they take in its tail.", "The rest of the states lies in shells that aren't named, such as most elements' outer s, or in no orbital, as between the atoms. Most metals' empty p shells aren't projected on, so their neighbours' counts and shares take in part of that weight.", "The d shell of La is wide enough to take in part of the neighbours' states, so its weight in the filled states and at the Fermi level can be too high.", "The f shell of La is empty in the free atom, so its count is mixed in from other states, and its weight in the filled states and at the Fermi level depends much on the projection.", "These states are calculated without spin–orbit coupling, which would split Au 5d and In 5p."], "caution": "The crystal's structure or ground state is in some doubt; see the notes after the results.", "structure": {"cell": {"a": 3.749, "c": 17}, "sites": [["La", "2g", 0, 0, 0.1111], ["La", "2g", 0, 0, 0.3702], ["Au", "1c", 0.5, 0.5, 0], ["In", "1d", 0.5, 0.5, 0.5], ["In", "2h", 0.5, 0.5, 0.2403]], "relaxed_in": "r²SCAN", "starting_structure": "a calculated one from the Alexandria database"}, "values": {"filled_shells": {"La 5d": {"electrons_per_atom": 2.2, "centre_eV": -1.87, "lower_mark_eV": -5.2, "upper_mark_eV": -0.2}, "La 4f": {"electrons_per_atom": 0.1, "centre_eV": -1.26, "lower_mark_eV": -4.6, "upper_mark_eV": -0.2}, "Au 5d": {"electrons_per_atom": 9.6, "centre_eV": -4.87, "lower_mark_eV": -5.3, "upper_mark_eV": -4.3}, "In 5s": {"electrons_per_atom": 1.2, "centre_eV": -5.27, "lower_mark_eV": -6.3, "upper_mark_eV": -3.4}, "In 5p": {"electrons_per_atom": 2.0, "centre_eV": -1.39, "lower_mark_eV": -3.7, "upper_mark_eV": -0.4}}, "states_at_the_fermi_level_per_eV_per_atom": 0.82, "mean_states_per_eV_per_atom_in_ranges_from_the_fermi_level": {"−1.5 to 0 eV": 0.78, "−0.3 to 0 eV": 0.79, "0 to 0.3 eV": 0.74, "0 to 1.5 eV": 1.11}, "shares_at_the_fermi_level_percent": {"La 5d": 65, "In 5p": 19, "La 4f": 6, "Au 5d": 2, "In 5s": 2, "the rest": 6}, "states_at_the_fermi_level_per_eV_per_atom_of_its_element": {"La 5d": 1.06, "La 4f": 0.11, "Au 5d": 0.14, "In 5s": 0.039, "In 5p": 0.4}}, "ground_state": {"method": "r²SCAN", "program": "our DFT code", "energy_above_hull_meV_per_atom": 37, "magnetic_order": "ferromagnetic", "kind_of_order_is_decided_in_this_method": false}, "notes_on_the_results": {"notes": ["Within 1.5 eV of the Fermi level the density of states, per eV and atom and averaged over about 0.1 eV, is highest (2.03) at the upper end of that range. Within 1.5 eV of the Fermi level it is lowest (0.65) at −1.25 eV.", "The remaining notes are on the crystal's structure and ground state.", "The magnetic order is undecided, since the lowest states are too close to rank with confidence. DFT often gives a metal weak moments that the real one lacks, so this one's may not be real.", "The moments vanish in a run with spin–orbit coupling, so the magnetic order that is given may exist only without it."]}, "run_times": {"this_property": ["Our DFT code, r²SCAN single point with density of states, 2 runs (8 atoms, 1,296-point k-mesh for the density of states, spin-polarised): 32 s (300 k-points) and 44 s (784 k-points) on 16 vCPUs (AMD EPYC)."]}}